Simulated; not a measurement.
{"formula": "Ta2O5", "space_group": "Cm", "property": "band gap under pressure", "method": {"name": "r²SCAN, from cells of slightly less and more volume with the shape and atoms relaxed, at 0 K", "program": "dft", "known_error": "In our tests of r²SCAN on nine mostly stiff crystals without moments, the gap's dE/d ln V was on average 1.0 eV from the measured one and its dE/dP 7 meV per GPa, though a soft crystal's error per GPa can be many times that."}, "notes": ["The slopes leave out spin–orbit coupling, which can change them.", "The remaining notes are on the crystal's structure and ground state.", "In a wide-gap oxide of Ti, V, Nb, Ta, Mo or W, the gap in r²SCAN is typically 0 to 15% below the measured edge of absorption, by our tests."], "caution": "The crystal's structure or ground state is in some doubt; see the notes after the results.", "values": {"gap_slope_with_pressure_meV_per_GPa": 22.6, "gap_slope_with_log_volume_eV": -3.31, "least_direct_gap_slope_with_log_volume_eV": -3.43, "hydrostatic_bulk_modulus_GPa": 147}, "structure": {"cell": {"a": 12.646, "b": 6.989, "c": 7.149, "beta": 121.84}, "sites": [["Ta", "2a", 0, 0, 0], ["Ta", "2a", 0.0483, 0, 0.5536], ["Ta", "2a", 0.4796, 0, 0.4523], ["Ta", "2a", 0.5438, 0, 0.0457], ["Ta", "4b", 0.2739, 0.2641, 0.0405], ["O", "2a", 0.0739, 0, 0.3191], ["O", "2a", 0.3158, 0, 0.161], ["O", "2a", 0.5091, 0, 0.7394], ["O", "2a", 0.5946, 0, 0.3662], ["O", "2a", 0.7285, 0, 0.1449], ["O", "2a", 0.8262, 0, 0.9456], ["O", "2a", 0.9562, 0, 0.7042], ["O", "4b", 0.1249, 0.208, 0.0603], ["O", "4b", 0.165, 0.1948, 0.737], ["O", "4b", 0.4239, 0.2005, 0.9943], ["O", "4b", 0.4255, 0.269, 0.3751]], "relaxed_in": "r²SCAN", "starting_structure": "a calculated one from the Materials Project"}, "ground_state": {"method": "r²SCAN", "program": "dft", "energy_above_hull_meV_per_atom": 56, "band_gap_eV": 3.6, "band_gap_with_spin_orbit_eV": 3.56, "magnetic_order": "none"}, "notes_on_the_results": {"notes": ["With 2% less and more volume (steps of 0.02 in ln V), and the shape and atoms relaxed, the pressure changes by +3.09 and −2.77 GPa, which is a bulk modulus of 147 GPa. Each 1% of volume changes a by 0.28%, b by 0.35% and c by 0.27%, and the angles too.", "The r²SCAN gap changes by +66 meV when squeezed and by −66 meV when stretched, so dE/d ln V is −3.31 eV and dE/dP is 22.6 meV per GPa.", "The least direct gap changes by +70 meV when squeezed and by −67 meV when stretched, so its dE/d ln V is −3.43 eV and its dE/dP is 23.4 meV per GPa.", "The remaining notes are on the crystal's structure and ground state.", "The crystal's relaxation began in space group P1 with 21 atoms in the primitive cell, and ended within 0.03 Å of the higher symmetry of space group Cm.", "The crystal lies 56 meV per atom above another structure of this formula, one built by analogy with a form of Nb₂O₅, in space group C2/c.", "Another structure of this formula, one from the Materials Project in space group C2/m, lies 42 meV per atom below the crystal."]}, "run_times": {"this_property": ["r²SCAN relaxation in a fixed cell, 11 runs (21 atoms, 150 k-points): from 29 s (1 step) to 81 s (6 steps) on 16 vCPUs (AMD EPYC), summing to 11 min.", "r²SCAN single point with band energies, 3 runs (21 atoms, 48 k-points): from 13 s (bands at 40 k-points) to 17 s (bands at 72 k-points) on 16 vCPUs (AMD EPYC), summing to 46 s.", "Together these used 3.1 vCPU-hours."]}}